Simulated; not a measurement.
{"formula": "Sr3Rh2Zn3", "space_group": "Pnma", "property": "Bader charges", "method": {"name": "r²SCAN, with Bader's analysis of the density", "program": "our DFT code", "known_error": "In our tests on over 100 crystals, our DFT code's and VASP's mean charges of an element differed by 0.01 e in the median, and by about 0.3 e at most, in perchlorates, where our DFT code's match a calculation with all the electrons."}, "notes": ["Sites are numbered by element in the order of the structure's list, and are given only where an element's atoms differ by 0.05 e or more.", "A Bader charge is not an oxidation state: in a salt it's usually smaller, and in an alloy it also counts how the atoms share the space.", "Our own script averages the atoms' charges, and gives any maximum of the density on a bond between two like atoms of a non-metal or metalloid to those atoms.", "Electrons between the atoms, as in an electride, count as an atom's unless the density has a maximum there."], "structure": {"cell": {"a": 8.212, "b": 15.431, "c": 6.031}, "sites": [["Sr", "4c", 0.1892, 0.25, 0.1174], ["Sr", "8d", 0.0437, 0.1041, 0.6192], ["Rh", "8d", 0.1191, 0.5998, 0.8873], ["Zn", "4c", 0.3447, 0.25, 0.5694], ["Zn", "8d", 0.1689, 0.0384, 0.116]], "relaxed_in": "r²SCAN", "starting_structure": "a calculated one from the Alexandria database"}, "values": {"mean_charges_e": {"Sr": 1.28, "Rh": -1.34, "Zn": -0.39}, "charges_of_unlike_sites_e": {"Zn1": -0.79, "Zn2": -0.19}, "mean_basin_volumes_Å3": {"Sr": 20.8, "Rh": 28.8, "Zn": 23.7}}, "ground_state": {"method": "r²SCAN", "program": "our DFT code", "energy_above_hull_meV_per_atom": 22, "magnetic_order": "none"}, "run_times": {"this_property": ["Our DFT code, r²SCAN single point with Bader charges (32 atoms, 126 k-points): 76 s on 16 vCPUs (Intel Xeon)."]}}